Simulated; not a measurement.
{"material": "amorphous Si₀.₈Sr₀.₂O₁.₈ on 3C-SiC", "family": "amorphous insulators on silicon, germanium and other cubic channels", "design": {"channel": "3C-SiC", "host": "Si", "guest": "Sr", "share": 0.2, "nitrogen": 0}, "what": "one cell of amorphous Si₀.₈Sr₀.₂O₁.₈", "formula": "Sr8O72Si32", "method": "Quenched from the melt with the learned potential PET-MAD, which also gave the vibrations, and relaxed with its cell in r²SCAN (our DFT code). The gap with vibrations is from one snapshot, so its difference from the gap at rest is noisy. A gap is at Γ. It passes over one filled level for every 20 anions, and up to as many empty ones that are spread over fewer than ten atoms. The optical permittivity is from r²SCAN in VASP.", "check_against_measurements": {"summary": "This method failed its check, against internal photoemission from one group on 12 channels and photoemission from seven groups on silicon. Between channels, a change in the insulator's conduction edge over the channel's valence edge was 0.68 eV off (root mean square), where 0.5 was allowed and predicting no change gives 0.70. A change of insulator was 0.69 eV off for electrons, against 0.64, and 0.87 for holes, against 0.92. Without silica, both were about twice as far off as predicting no change. Against internal photoemission, the conduction edges of insulators other than silica lay 0.5 eV too low on silicon, on average, and 0.5 eV too high on germanium. Barriers for holes were 0.7 eV too high on average, and Al₂O₃'s and HfO₂'s on silicon 0.9 to 2.3 eV too high. Nine of the alloy channels weren't compared, SiGe among them. The channel's gap, which the barrier for electrons subtracts, is unchecked, as are the density, the permittivity and the bonds.", "properties": {}}, "caveats": ["By our own rule, a cell is partly crystallised if its cations' strongest Bragg peak is over half a perfect crystal's. Glassy ones have 0.15 to 0.4 of it, and some lie between.", "The hybrid's gaps of these glasses can miss those of real films by about 2 eV either way. Silica's is 9.9 eV against a measured 8.9 (Afanas'ev and Stesmans, 2000)."], "quench_ps": 13.8, "partly_crystallised": false, "density_g_cm3": 2.631, "optical_permittivity_zz": 2.279, "gap_ev": {"r2scan": 4.471, "hse06": 5.545, "dielectric_dependent_pbe0": 8.149, "dielectric_dependent_pbe0_with_vibrations": 8.033}, "cations": {"Si": {"anions_around": 4.0, "median_bond_angstrom": 1.625}, "Sr": {"anions_around": 6.0, "median_bond_angstrom": 2.595}}, "largest_force_left_ev_angstrom": 0.029, "structure_from_learned_potential": {"lattice_angstrom": [[12.037, 0.0, 0.0], [0.0, 12.037, 0.0], [0.0, 0.0, 12.037]], "sites_fractional": [["O", 0.3159, 0.4906, 0.8536], ["O", 0.7022, 0.4694, 0.3681], ["O", 0.1588, 0.1891, 0.8378], ["Si", 0.3159, 0.316, 0.1204], ["Si", 0.381, 0.7584, 0.9222], ["O", 0.0874, 0.3801, 0.9186], ["O", 0.7552, 0.112, 0.1181], ["Si", 0.4573, 0.4447, 0.0902], ["Si", 0.6331, 0.605, 0.1639], ["O", 0.0209, 0.0683, 0.5059], ["Si", 0.1367, 0.2615, 0.9476], ["O", 0.4534, 0.309, 0.1149], ["O", 0.0056, 0.5508, 0.0178], ["Si", 0.8034, 0.3787, 0.3624], ["Si", 0.5931, 0.1411, 0.6176], ["Si", 0.7961, 0.2886, 0.6012], ["Sr", 0.4554, 0.6806, 0.6345], ["O", 0.3136, 0.7671, 0.4877], ["Si", 0.2922, 0.2477, 0.3626], ["O", 0.8068, 0.4069, 0.6648], ["O", 0.401, 0.1687, 0.3711], ["O", 0.5054, 0.4871, 0.7427], ["Sr", 0.3929, 0.3564, 0.6164], ["Si", 0.1955, 0.7386, 0.097], ["O", 0.9089, 0.2161, 0.6206], ["O", 0.5444, 0.0572, 0.0179], ["O", 0.2084, 0.4022, 0.684], ["Si", 0.8033, 0.7117, 0.579], ["O", 0.6447, 0.657, 0.2883], ["O", 0.3039, 0.3581, 0.432], ["O", 0.9408, 0.6658, 0.1955], ["O", 0.0171, 0.0617, 0.7254], ["O", 0.9973, 0.518, 0.6165], ["O", 0.5643, 0.0377, 0.297], ["O", 0.4582, 0.6603, 0.8706], ["Sr", 0.3252, 0.5966, 0.3498], ["Si", 0.6607, 0.0525, 0.3906], ["O", 0.8027, 0.8958, 0.1711], ["O", 0.8393, 0.0036, 0.6095], ["O", 0.6916, 0.2289, 0.6612], ["O", 0.9469, 0.1531, 0.2137], ["Si", 0.1543, 0.0876, 0.5032], ["O", 0.7253, 0.8132, 0.6316], ["O", 0.6285, 0.0135, 0.6552], ["O", 0.7014, 0.5734, 0.8871], ["O", 0.7444, 0.9916, 0.964], ["Sr", 0.0964, 0.3864, 0.5109], ["Si", 0.2588, 0.9909, 0.1361], ["O", 0.9104, 0.755, 0.5154], ["O", 0.851, 0.7041, 0.9953], ["Sr", 0.6739, 0.388, 0.8376], ["O", 0.1853, 0.1506, 0.6204], ["O", 0.5169, 0.5749, 0.4577], ["O", 0.2857, 0.7077, 0.999], ["O", 0.6324, 0.6993, 0.0665], ["Si", 0.8139, 0.1705, 0.231], ["Si", 0.1454, 0.1006, 0.7411], ["O", 0.1499, 0.5511, 0.4159], ["Si", 0.9632, 0.6749, 0.0653], ["O", 0.6782, 0.2147, 0.9302], ["O", 0.3228, 0.0288, 0.0232], ["Si", 0.2267, 0.5158, 0.751], ["O", 0.696, 0.9381, 0.4564], ["O", 0.2311, 0.8623, 0.1388], ["O", 0.9495, 0.0114, 0.0507], ["O", 0.3221, 0.4543, 0.1174], ["O", 0.721, 0.6566, 0.4841], ["O", 0.9276, 0.4202, 0.3634], ["O", 0.2034, 0.6528, 0.1956], ["O", 0.0716, 0.7529, 0.04], ["Si", 0.0244, 0.1044, 0.113], ["Si", 0.445, 0.5255, 0.8545], ["Si", 0.6387, 0.5822, 0.4069], ["Si", 0.7353, 0.6309, 0.9974], ["O", 0.7742, 0.0942, 0.3334], ["O", 0.7389, 0.54, 0.1089], ["Si", 0.8924, 0.5125, 0.6934], ["Sr", 0.0593, 0.515, 0.2452], ["O", 0.7789, 0.3004, 0.4709], ["Si", 0.4331, 0.0447, 0.3299], ["O", 0.2139, 0.968, 0.4936], ["Si", 0.4403, 0.9896, 0.9676], ["O", 0.2596, 0.2708, 0.2321], ["O", 0.3809, 0.918, 0.632], ["O", 0.9178, 0.4871, 0.825], ["Si", 0.8205, 0.9793, 0.0755], ["Sr", 0.1099, 0.6802, 0.5543], ["O", 0.4209, 0.9532, 0.4266], ["Si", 0.7219, 0.9405, 0.5919], ["O", 0.276, 0.6087, 0.6681], ["O", 0.2179, 0.9911, 0.763], ["O", 0.1435, 0.059, 0.1544], ["O", 0.3303, 0.8145, 0.8096], ["O", 0.3477, 0.0167, 0.2326], ["O", 0.8184, 0.6245, 0.6796], ["O", 0.5211, 0.527, 0.1744], ["Si", 0.3296, 0.8965, 0.5067], ["O", 0.0459, 0.2048, 0.0279], ["O", 0.4511, 0.8555, 0.9855], ["O", 0.7796, 0.297, 0.2529], ["Si", 0.6697, 0.1036, 0.9933], ["Si", 0.0324, 0.4998, 0.8953], ["Si", 0.3405, 0.9385, 0.7585], ["O", 0.1839, 0.1752, 0.4067], ["O", 0.4991, 0.4642, 0.9646], ["O", 0.4772, 0.1865, 0.6526], ["Sr", 0.8281, 0.774, 0.3187], ["O", 0.1188, 0.5686, 0.8191], ["O", 0.6134, 0.1375, 0.482], ["O", 0.2537, 0.2686, 0.0135], ["O", 0.4267, 0.0092, 0.8339], ["Si", 0.9429, 0.0853, 0.6155]]}, "structure_after_r2scan": {"lattice_angstrom": [[11.795, 0.041, 0.041], [0.041, 12.226, -0.247], [0.041, -0.247, 12.046]], "sites_fractional": [["O", 0.3136, 0.486, 0.8489], ["O", 0.6995, 0.4718, 0.3694], ["O", 0.1839, 0.2013, 0.8339], ["Si", 0.3184, 0.3159, 0.1298], ["Si", 0.3814, 0.7614, 0.9117], ["O", 0.0739, 0.3744, 0.9257], ["O", 0.7528, 0.1086, 0.1207], ["Si", 0.4536, 0.4491, 0.0946], ["Si", 0.6327, 0.6058, 0.1661], ["O", 0.0225, 0.0726, 0.5108], ["Si", 0.1358, 0.2607, 0.9467], ["O", 0.4573, 0.3149, 0.1084], ["O", 0.9965, 0.5505, 0.0229], ["Si", 0.8004, 0.3798, 0.3625], ["Si", 0.5915, 0.1404, 0.6194], ["Si", 0.7892, 0.2951, 0.6008], ["Sr", 0.4459, 0.6743, 0.6318], ["O", 0.3075, 0.7635, 0.4886], ["Si", 0.2995, 0.2358, 0.3708], ["O", 0.7983, 0.4141, 0.6643], ["O", 0.4061, 0.1522, 0.3798], ["O", 0.5095, 0.4734, 0.7465], ["Sr", 0.3824, 0.3407, 0.6359], ["Si", 0.1917, 0.7446, 0.091], ["O", 0.9019, 0.2213, 0.6222], ["O", 0.5445, 0.0589, 0.0179], ["O", 0.1932, 0.4006, 0.6852], ["Si", 0.8047, 0.7143, 0.5835], ["O", 0.6522, 0.658, 0.2906], ["O", 0.3074, 0.3416, 0.4485], ["O", 0.9355, 0.6735, 0.1978], ["O", 0.0249, 0.0838, 0.7306], ["O", 0.9941, 0.5194, 0.6167], ["O", 0.5742, 0.027, 0.2995], ["O", 0.454, 0.6576, 0.8603], ["Sr", 0.3281, 0.6049, 0.3377], ["Si", 0.6712, 0.0511, 0.3922], ["O", 0.7932, 0.8941, 0.1716], ["O", 0.8492, 0.0052, 0.6224], ["O", 0.6826, 0.2382, 0.6616], ["O", 0.9494, 0.1646, 0.2044], ["Si", 0.1584, 0.0861, 0.5017], ["O", 0.7298, 0.8205, 0.6344], ["O", 0.6338, 0.0188, 0.6572], ["O", 0.6918, 0.574, 0.884], ["O", 0.7464, 0.9876, 0.9639], ["Sr", 0.0974, 0.3904, 0.5021], ["Si", 0.2606, 0.9918, 0.1311], ["O", 0.914, 0.753, 0.5183], ["O", 0.8434, 0.7039, 0.996], ["Sr", 0.6787, 0.3837, 0.8462], ["O", 0.1994, 0.1505, 0.617], ["O", 0.5121, 0.5847, 0.4518], ["O", 0.2814, 0.7187, 0.9877], ["O", 0.6237, 0.6969, 0.0715], ["Si", 0.8141, 0.1727, 0.2304], ["Si", 0.1591, 0.1098, 0.7391], ["O", 0.1547, 0.5496, 0.4081], ["Si", 0.9563, 0.6771, 0.0671], ["O", 0.6857, 0.2092, 0.9323], ["O", 0.3209, 0.0223, 0.0147], ["Si", 0.2176, 0.5129, 0.7526], ["O", 0.7126, 0.9421, 0.4584], ["O", 0.2239, 0.8675, 0.1372], ["O", 0.9505, 0.0015, 0.0594], ["O", 0.3179, 0.453, 0.1353], ["O", 0.7193, 0.6586, 0.4903], ["O", 0.9276, 0.4191, 0.3586], ["O", 0.2033, 0.6601, 0.186], ["O", 0.0643, 0.753, 0.0374], ["Si", 0.0257, 0.1029, 0.1063], ["Si", 0.4445, 0.5234, 0.8533], ["Si", 0.6388, 0.5869, 0.4071], ["Si", 0.7271, 0.6311, 0.9955], ["O", 0.7837, 0.0971, 0.3334], ["O", 0.7357, 0.5393, 0.1015], ["Si", 0.8872, 0.5166, 0.6951], ["Sr", 0.0552, 0.5219, 0.2408], ["O", 0.7762, 0.3062, 0.4706], ["Si", 0.4389, 0.0323, 0.327], ["O", 0.2146, 0.9656, 0.4896], ["Si", 0.4445, 0.9872, 0.9621], ["O", 0.2768, 0.2635, 0.2409], ["O", 0.3873, 0.9183, 0.6233], ["O", 0.9108, 0.486, 0.8255], ["Si", 0.8173, 0.9741, 0.0785], ["Sr", 0.109, 0.6773, 0.5528], ["O", 0.4203, 0.9348, 0.4117], ["Si", 0.7308, 0.9447, 0.596], ["O", 0.2658, 0.6042, 0.6725], ["O", 0.2244, 0.9966, 0.7597], ["O", 0.1478, 0.0667, 0.1523], ["O", 0.3365, 0.8171, 0.7981], ["O", 0.3585, 0.0146, 0.2216], ["O", 0.8178, 0.6315, 0.6843], ["O", 0.5188, 0.5302, 0.1814], ["Si", 0.3298, 0.8914, 0.5009], ["O", 0.0442, 0.1851, 0.0066], ["O", 0.4575, 0.8551, 0.9755], ["O", 0.7711, 0.2956, 0.2546], ["Si", 0.6732, 0.1014, 0.9938], ["Si", 0.0246, 0.495, 0.9009], ["Si", 0.3479, 0.9398, 0.7511], ["O", 0.185, 0.1656, 0.402], ["O", 0.4912, 0.4741, 0.9702], ["O", 0.4688, 0.1726, 0.655], ["Sr", 0.8279, 0.7863, 0.3248], ["O", 0.1135, 0.5637, 0.831], ["O", 0.619, 0.1348, 0.4849], ["O", 0.244, 0.2745, 0.0273], ["O", 0.4373, 0.0059, 0.8291], ["Si", 0.9457, 0.0952, 0.6223]]}, "run_times": ["r²SCAN and HSE06 on the channel's crystal in our DFT code (8 atoms): 9 s on 16 vCPUs (AMD EPYC).", "melt, quench and vibrations of the glass with PET-MAD, 6 runs (112 atoms): 2,653 to 2,902 s each on 4 vCPUs (AMD EPYC).", "r²SCAN relaxation of the glass in our DFT code, 6 runs (112 atoms): 242 to 534 s each on 16 vCPUs (AMD EPYC, Intel Xeon).", "levels of the glass in our DFT code, once with HSE06 and twice with dielectric-dependent PBE0, 6 runs (112 atoms): 227 to 497 s each on 16 vCPUs (AMD EPYC, Intel Xeon).", "melt and quench of the insulator on the channel with PET-MAD, 10 runs (234 atoms): 713 to 1,819 s each on 16 vCPUs (AMD EPYC, Intel Xeon).", "r²SCAN relaxation of the stack in our DFT code, 10 runs (234 atoms): 74 to 204 s each on 16 vCPUs (AMD EPYC, Intel Xeon)."]}